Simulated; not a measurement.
{"formula": "Rb3Np(PO4)2", "space_group": "P-3m1", "property": "magnetic ground state among collinear orders", "method": {"name": "r²SCAN+U (U = 1 eV on Np)", "program": "dft", "known_error": "Our tests don't give its error for the magnetic order of a compound of Np or Pu, and it can choose the wrong order, or give one to a crystal that really has none."}, "notes": ["The moments are spins alone, and a site's is that within a sphere whose radius is about 0.4 of its atom's shortest bond.", "The values with spin–orbit coupling rest on a further run, with no atom moved and the spins started along c. All the others leave it out. A small change in an actinide's spin doesn't show that the coupling matters little.", "The moments on neptunium are the spins alone, without the orbital moment, which opposes the spin and is usually as large or larger. The real moments on neptunium, and their order, may be quite different, or they may vanish.", "With spin–orbit coupling a gap in r²SCAN+U is usually too narrow, so it needn't be nearer the real one than the gap without.", "The nearest spins form triangles, whose three spins can't all be opposed. So a non-collinear order, which this search leaves out, may be lower."], "caution": "Some of these results are doubtful; see the notes after them.", "values": {"magnetic_order": "antiferromagnetic", "kind_of_order_is_decided_in_this_method": false, "net_moment_μB_per_formula_unit": 0.0, "site_moments_μB": {"Np": [3.46, -3.46]}, "with_spin_orbit": {"sizes_of_spin_moments_μB": {"Np": 3.34}}, "without_it_on_the_same_k_points": {"sizes_of_spin_moments_μB": {"Np": 3.46}}, "list_of_orders": [{"order": "the ground state's order (spins opposed in 2/3 of the Np–Np pairs at 5.88 Å and none at 8.02 Å)", "energy_meV_per_magnetic_atom": -0.4}, {"order": "spins opposed in 2/3 of the Np–Np pairs at 5.88 Å and all at 8.02 Å", "energy_meV_per_magnetic_atom": -0.4}, {"order": "spins opposed in none of the Np–Np pairs at 5.88 Å and all at 8.02 Å", "energy_meV_per_magnetic_atom": 0.0}, {"order": "parallel spins", "energy_meV_per_magnetic_atom": 0}]}, "structure": {"cell": {"a": 5.881, "c": 8.019}, "sites": [["Rb", "1a", 0, 0, 0], ["Rb", "2d", "1/3", "2/3", 0.2642], ["Np", "1b", 0, 0, 0.5], ["P", "2d", "1/3", "2/3", 0.7394], ["O", "2d", "1/3", "2/3", 0.9275], ["O", "6i", 0.1904, 0.8096, 0.67]], "relaxed_in": "r²SCAN+U (U = 1 eV on Np)", "starting_structure": "a calculated one from the Alexandria database"}, "ground_state": {"method": "r²SCAN+U", "program": "dft", "energy_above_hull_meV_per_atom": 3}, "notes_on_the_results": {"notes": ["By their coarse meshes of k-points, the list's energies can be several meV off.", "The lowest orders that were compared lie within 1 meV per magnetic atom of each other, so in this method the crystal would order only below about 10 K, if at all, unless other pairs of spins couple more strongly.", "The magnetic order is undecided, since the lowest states are too close to rank with confidence. One of them has a net moment of 4.0 μB per formula unit, and the values are for another. Spins are opposed in 2/3 of the Np–Np pairs at 5.88 Å and in none at 8.02 Å. The spins form alternating (100) layers, 5.1 Å apart.", "This is the lowest state found from four collinear starts. The list's distances and energies, per Np, are from rougher runs with fewer k-points, on the structure relaxed from parallel spins. With the full k-points, and relaxed only where that promised a gain, this state lies 0.4 meV per Np below parallel spins. Relaxing this order promised next to no gain, so its structure is the one to which the parallel start relaxed. The gap depends on the order: in r²SCAN+U and on the same k-points, another state, with a net moment of 4.0 μB per formula unit, has a gap that is 0.07 eV narrower.", "The electrons with a U may settle in several states, and this is the lowest that a search found in this cell."]}}